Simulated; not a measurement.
{"formula": "Au5In3", "space_group": "Cmmm", "property": "electric field gradients and quadrupole couplings", "method": {"name": "r²SCAN", "program": "dft", "known_error": "These runs use's own PAW data, which differ from the ground state's."}, "notes": ["The gradients are for atoms at rest. Vzz is the tensor's principal value of largest size. A coupling is the size of eQVzz/h, for the isotope's tabulated quadrupole moment Q (Stone, IAEA, INDC(NDS)-0833, 2021). A site's number counts its element's sites in the structure's order.", "Spin–orbit coupling is left out, which can move the gradients at and beside Au and In. In our tests it moved some heavy elements' by next to nothing, and Bi's in Bi₂Se₃ by over half."], "caution": "Some of these results are doubtful; see the notes after them.", "values": {"sites": {"Au1": {"Vzz_1e21_V_per_m2": -5.65, "asymmetry": 0.94, "Vzz_axis": "along b", "isotope": "197Au", "quadrupole_coupling_size_MHz": 74.7, "highest_NQR_line_MHz": 42.5}, "Au2": {"Vzz_1e21_V_per_m2": -8.96, "asymmetry": 0.79, "Vzz_axis": "at 13° to its shortest bond (to Au)", "isotope": "197Au", "quadrupole_coupling_size_MHz": 119, "highest_NQR_line_MHz": 65.1}, "Au3": {"Vzz_1e21_V_per_m2": 3.23, "asymmetry": 0.77, "Vzz_axis": "along a", "isotope": "197Au", "quadrupole_coupling_size_MHz": 42.7, "highest_NQR_line_MHz": 23.4}, "In1": {"Vzz_1e21_V_per_m2": 5.03, "asymmetry": 0.61, "isotope": "115In", "quadrupole_coupling_size_MHz": 93.9, "highest_NQR_line_MHz": 15.2}, "In2": {"Vzz_1e21_V_per_m2": -1.34, "asymmetry": 0.29, "isotope": "115In", "quadrupole_coupling_size_MHz": 24.9, "highest_NQR_line_MHz": 4.13}}}, "structure": {"cell": {"a": 7.604, "b": 8.953, "c": 4.537}, "sites": [["Au", "2a", 0, 0, 0], ["Au", "4e", 0.25, 0.25, 0], ["Au", "4h", 0.2795, 0, 0.5], ["In", "2b", 0.5, 0, 0], ["In", "4j", 0, 0.2187, 0.5]], "relaxed_in": "r²SCAN", "starting_structure": "a calculated one from the Alexandria database"}, "ground_state": {"method": "r²SCAN", "program": "dft", "energy_above_hull_meV_per_atom": 103, "magnetic_order": "none"}, "notes_on_the_results": {"notes": ["By Löwdin's projections in the DFT code, Au1's d orbitals hold 9.74 electrons, and dxy + dx²−y² − (dxz + dyz)/2 − dz² is +0.02, with z along the axis of Vzz; Au2's d orbitals hold 9.70 electrons, and dxy + dx²−y² − (dxz + dyz)/2 − dz² is −0.03, with z along the axis of Vzz; Au3's d orbitals hold 9.69 electrons, and dxy + dx²−y² − (dxz + dyz)/2 − dz² is +0.02, with z along the axis of Vzz. These counts move charge from anions to cations, so they compare only between sites with like neighbours, and to about 0.03 electron. A positive imbalance makes Vzz more positive, but uneven p orbitals, which aren't counted, often outweigh it.", "The gradient at Au1, Au2 and Au3 is less sure than the known error says. Those of linear gold(I) were 11 to 38% too small, and those of square-planar gold(III) up to 1.9 mm/s off, most of all where the measured one is near zero.", "At In1 and In2, a coarser mesh of k-points may change the gradient by up to a quarter, or by 0.04 × 10²¹ V/m² where it is small.", "Where the asymmetry is near 1, Vzz's sign and axis say little.", "The remaining notes are on the crystal's structure and ground state.", "Started from a learned potential's guess instead, DFT relaxes the crystal into another form, with space group Cmmm and 19.90 Å³ per atom, which is 8 meV per atom lower.", "Another structure of this formula, one from Alexandria in space group Cmcm, lies 69 meV per atom below the crystal."]}, "run_times": {"this_property": ["r²SCAN single point with electric field gradients (8 atoms, 2,430 k-points): 3.4 min on 4 vCPUs (Intel Xeon).", "r²SCAN single point with electric field gradients on a coarser k-mesh as a check (8 atoms, 1,296 k-points): 92 s on 4 vCPUs (Intel Xeon).", "r²SCAN single point (8 atoms, 588 k-points): 43 s on 4 vCPUs (Intel Xeon).", "Together these used 23 vCPU-minutes."]}}